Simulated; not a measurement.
{"formula": "Mn5FeCo4", "space_group": "P4/mmm", "property": "plasma frequency and Fermi velocity", "method": {"name": "r²SCAN", "program": "The DFT code and BoltzTraP2 26.3.1", "known_error": "In our tests on 28 metals, its plasma frequencies missed the measured ones by 13% in the median and were mostly too high, most of all in the magnets Fe and FeSn, at 1.7 and 2.6 times the measured."}, "notes": ["BoltzTraP2 interpolated the bands from 455 irreducible k-points. The sums over the Fermi surface are at 300 K, without spin–orbit coupling. The plasma frequency is Drude's, unscreened. All electrons are taken to have one mean free path λ, which isn't calculated. Correlations that make electrons heavier are left out.", "These are the figures of the magnetic order that is given, and can change much with that order.", "The remaining notes are on the crystal's structure and ground state.", "r²SCAN puts the magnetic metals Cr, Fe and Co too low in energy beside many of their compounds, so one that has been made can seem unstable, most of all where that element is among its competing phases.", "r²SCAN can give a metal moments that are too large, or that the real one lacks, and can choose the wrong order.", "r²SCAN's large moments on Mn made several metals' volumes over 5% too large in our tests."], "caution": "The crystal's structure or ground state is in some doubt; see the notes after the results.", "values": {"plasma_frequency_eV": 3.21, "rms_fermi_velocity_1e5_m_per_s": 2.63, "resistivity_times_mean_free_path_1e-16_ohm_m2": 14.9, "lowest_plasma_frequency_eV": 2.73, "highest_plasma_frequency_eV": 3.42, "resistivity_times_mean_free_path_along_best_axis_1e-16_ohm_m2": 12.7, "resistivity_times_mean_free_path_along_worst_axis_1e-16_ohm_m2": 22.9, "spin_polarisation_of_current_percent": 39}, "structure": {"cell": {"a": 2.89, "c": 14.207}, "sites": [["Mn", "1a", 0, 0, 0], ["Mn", "2g", 0, 0, 0.1969], ["Mn", "2g", 0, 0, 0.3939], ["Fe", "1d", 0.5, 0.5, 0.5], ["Co", "2h", 0.5, 0.5, 0.0978], ["Co", "2h", 0.5, 0.5, 0.2995]], "relaxed_in": "r²SCAN", "starting_structure": "a calculated one from the Alexandria database"}, "ground_state": {"method": "r²SCAN", "program": "dft", "energy_above_hull_meV_per_atom": 166, "magnetic_order": "ferrimagnetic", "kind_of_order_is_decided_in_this_method": false}, "notes_on_the_results": {"notes": ["The plasma frequency is 3.42 eV in the ab plane and 2.73 along c, with a root mean square of 3.21.", "The resistivity times λ is 12.7 × 10⁻¹⁶ Ω m² in the ab plane and 22.9 along c, with a harmonic mean of 14.9.", "The mean plasma frequency is 2.67 eV for the majority spin and 1.77 eV for the minority spin, which add in squares. In these sums the two spins have 0.56 and 0.11 states per eV and atom, with root-mean-square velocities of 2.40 and 3.52 × 10⁵ m/s. With one relaxation time, the current's spin polarisation is 39%, in favour of the majority spin.", "The remaining notes are on the crystal's structure and ground state.", "The magnetic order is undecided, since the lowest states are too close to rank with confidence."]}, "run_times": {"this_property": ["r²SCAN single point with band energies, 6 runs (10 atoms, 864 k-points, spin-polarised): from 23 s (bands at 180 k-points) to 33 s (bands at 320 k-points) on 16 vCPUs (AMD EPYC), summing to 2.7 min.", "BoltzTraP2, band interpolation and Boltzmann transport, 3 runs (10 atoms, 17 bands): from 9 s (455 irreducible k-points) to 11 s (180 irreducible k-points) on 4 vCPUs (Intel Xeon), summing to 31 s.", "Together these used 45 vCPU-minutes."]}}